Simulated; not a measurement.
{"formula": "PdCrO4", "space_group": "C2/c", "property": "band gap", "method": {"name": "HSE06, without phonons or spin–orbit coupling, but for the values that name the coupling", "program": "dft", "known_error": "In our tests on eight compounds of Cr, Fe, Co or Ni without moments, HSE06's gap was always wider than the measured one, by 0.5 to 2.3 eV, about as much as it lay above plain r²SCAN's."}, "notes": ["HSE06's band edges were sought on its k-mesh, at points where the ground state's bands lie at or near their edges, and where its own levels pointed to a narrower gap. So a place that symmetry doesn't fix is usually taken from those bands, and is only rough.", "Coordinates of k are in the reciprocal axes of the conventional cell."], "caution": "The crystal's structure or ground state is in some doubt; see the notes after the results.", "values": {"band_gap_eV": 2.45, "gap_type": "indirect", "valence_top_at": "zone-boundary point k = (0.5, 0.5, 0.5)", "conduction_bottom_at": "near k = (0, 0.33, 0)", "least_direct_gap_eV": 2.51, "least_direct_gap_at": "near k = (0, 0.33, 0)", "band_gap_with_spin_orbit_eV": 2.41}, "structure": {"cell": {"a": 8.985, "b": 4.344, "c": 9.029, "beta": 89.8}, "sites": [["Pd", "4c", 0.25, 0.25, 0], ["Cr", "4e", 0, -0.0111, 0.25], ["O", "8f", 0.068, 0.2127, 0.1185], ["O", "8f", 0.1316, 0.2349, 0.8182]], "relaxed_in": "r²SCAN", "starting_structure": "a calculated one from the Open Quantum Materials Database"}, "ground_state": {"method": "r²SCAN", "program": "dft", "energy_above_hull_meV_per_atom": 15, "band_gap_eV": 1.3, "magnetic_order": "none"}, "notes_on_the_results": {"notes": ["The gap with spin–orbit coupling is HSE06's, less the 0.04 eV that the coupling takes from the gap in r²SCAN on this structure.", "The remaining notes are on the crystal's structure and ground state.", "The crystal's relaxation moved far from the starting structure."]}, "run_times": {"this_property": ["HSE06 single point with band energies (12 atoms, 108 k-points, bands at 8 k-points): 59 s on 16 vCPUs (Intel Xeon).", "r²SCAN+SOC single point with band energies (12 atoms, 48 k-points, with a search for the band edges over many further k-points): 13 s on 16 vCPUs (Intel Xeon).", "Together these used 19 vCPU-minutes.", "Of these, the runs added for a study of the band edges with spin–orbit coupling (methods run: r²SCAN+SOC) used 3.5 vCPU-minutes.", "A calculation may also rest on runs that weren't added for it."]}}